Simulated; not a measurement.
{"formula": "LuNbO4", "space_group": "P2/c", "property": "point defect", "of": {"defect": "Co on Nb's site"}, "method": {"name": "r²SCAN supercell at one k-point, searched from several starting structures in PBEsol, relaxed in VASP, given its energies by single points in our DFT code, corrected for its size, and set against HSE06's band edges", "program": "VASP 6.6.1 for the supercells' structures, with our DFT code for their energies, our DFT code for the band edges and the permittivity, and pydefect 0.10.1 for the correction", "known_error": "Twenty-nine levels of Ti to Cu, nearly all in tetrahedral semiconductors, were 0.2 eV from measured ones on average, but both in gaps of over 3.5 eV were 0.8 too high; formation energies were 0.5 eV off for Schottky and Frenkel pairs, nearly all in halides, and a like calculation of neutral oxygen vacancies was 0.8 eV off. All those tests but the oxygen vacancies' had VASP's energies for the supercells, and not our DFT code's. The cells weren't relaxed again in our DFT code, which would usually change the energies only slightly. A capture's relaxation and emission peak are more sensitive to that."}, "notes": ["Charges from +2 to −4 were calculated, in a supercell of 96 atoms whose images lie 10.7 Å apart. There, at one mean-value k-point, away from Γ, VASP relaxed 37 defect structures with PBEsol, and then, with r²SCAN, the best at each charge that the defect held. A relaxation stops, often at its first step in the second functional, once it is predicted to gain under 4 meV more in the first or 8 meV in the second, and that gain is counted. One that runs out of steps may have up to 50 meV left. The size correction (after Kumagai and Oba) uses a static permittivity of 15 to 23 by axis.", "Only the nearest neighbours are listed, so longer bonds may be left out. In such a compound of Nb, HSE06's gap may be too wide as well as too narrow, and the levels' depths err with it. The edges' error also passes into the formation energies of charged states, and of those with a shallow or localised carrier.", "The remaining notes are on the crystal's structure and ground state.", "In a wide-gap oxide of Ti, V, Nb, Ta, Mo or W, the gap in r²SCAN is typically 0 to 15% below the measured edge of absorption, by our tests."], "caution": "Some of these results are doubtful; see the notes after them.", "values": {"host_band_gap_eV": 4.97, "stable_charges": [1, 0, -1, -2, -3], "further_charges_may_be_stable": true, "transition_levels": [{"charges": "+1/0", "above_valence_band_eV": 1.07, "below_conduction_band_eV": 3.9}, {"charges": "0/-1", "above_valence_band_eV": 1.76, "below_conduction_band_eV": 3.21}, {"charges": "-1/-2", "above_valence_band_eV": 2.4, "below_conduction_band_eV": 2.57}, {"charges": "-2/-3", "above_valence_band_eV": 3.51, "below_conduction_band_eV": 1.46}], "formation_energy_with_fermi_level_at_valence_band_top_eV": {"+1": 1.36, "0": 2.44, "-1": 4.2, "-2": 6.59, "-3": 10.1}, "formation_energy_with_fermi_level_in_mid_gap_eV": 1.62, "growth_for_these_energies": {"favours_the_defect": "most", "chemical_potentials_from_elements_at_0_K_eV": {"Co": -1.72, "Nb": -8.12}, "in_equilibrium_with": ["O₂ gas at 1000 K and 1 bar", "solid Co₃O₄ from the Materials Project", "solid Lu₂O₃ from the Materials Project"]}, "unpaired_electrons": {"+1": 3, "0": 2, "-1": 5, "-2": 4, "-3": 3}, "capture_of_a_carrier": {"charge_before": -1, "captures": "electron", "zero_phonon_line_eV": 2.57, "relaxation_energy_eV": 0.72, "mean_phonon_energy_meV": 69, "huang_rhys_factor": 10.5, "classical_barrier_to_nonradiative_capture_eV": 1.18, "emission_peak_if_radiative_eV": 1.85, "emission_width_at_300_K_eV": 0.57}}, "structure": {"cell": {"a": 5.051, "b": 5.358, "c": 5.246, "beta": 95.29}, "sites": [["Lu", "2e", 0, 0.2409, 0.25], ["Nb", "2f", 0.5, 0.7088, 0.25], ["O", "4g", 0.2503, 0.0744, 0.5891], ["O", "4g", 0.2605, 0.4403, 0.9799]], "relaxed_in": "r²SCAN", "starting_structure": "a calculated one from the Materials Project"}, "ground_state": {"method": "r²SCAN", "program": "our DFT code", "energy_above_hull_meV_per_atom": 0, "magnetic_order": "none"}, "notes_on_the_results": {"notes": ["Aligned by the mean electrostatic potential, HSE06's valence-band top lies 0.74 eV below r²SCAN's, and its conduction-band bottom 0.44 eV above r²SCAN's, whose gap is 3.80 eV with the supercell's settings. Unless it is said below, a deep level stays put while those edges move, so its depth changes by that edge's shift.", "The formation energies and levels are from single points in our DFT code with r²SCAN, at the same k-point, on the structures that VASP relaxed: the perfect cell's and the defect's at charges of +2, +1, 0, −1, −2, −3 and −4. The elements' energies are our DFT code's too, as the chemical potentials are. The structures, the spins, the orbitals that decide which states count and the relaxation that follows a capture are VASP's. So are r²SCAN's own gap and band edges above, and the energy by which the perfect crystal traps a carrier, which therefore compares only roughly with the energies here.", "At a charge of −2, with four unpaired electrons and 78% of the atoms' spin on one Co, it has 4 O at 1.85 to 1.99 Å, where Nb had 4 O at 1.86 to 1.96 Å. At a charge of −3, with three unpaired electrons and 91% of the atoms' spin on one Co, it has 4 O at 1.98 to 2.05 Å, where Nb had 4 O at 1.86 to 1.96 Å. At a charge of −1, with five unpaired electrons and 67% of the atoms' spin on one Co, it has 4 O at 1.78 to 1.94 Å, where Nb had 4 O at 1.86 to 1.96 Å. At a charge of 0, with two unpaired electrons and 59% of the atoms' spin on one Co, it has 6 O at 1.77 to 2.04 Å, where Nb had 4 O at 1.86 to 1.96 Å. At a charge of +1, with three unpaired electrons and 54% of the atoms' spin on one Co, it has 6 O at 1.72 to 2.01 Å, where Nb had 4 O at 1.86 to 1.96 Å.", "At a charge of −1 the defect can capture an electron from the conduction-band bottom, which frees 2.57 eV. The atoms then move, by 1.7 amu^½ Å in mass-weighted distance, and give 0.72 eV to phonons, so the emission peaks at 1.85 eV. Of that relaxation, 0.31 eV is the correction for the cell's size, mostly for the ions' polarisation beyond it. The motion and its forces are only those within the cell. By the forces that set off that motion, the phonons' mean energy is 69 meV, and so the Huang–Rhys factor is 10. That makes the band 0.53 eV wide at half its height in the cold, and 0.57 eV at 300 K. The two states' parabolas cross 1.2 eV up, which is the classical barrier to capture without light. Any error in HSE06's gap passes into these energies. Stiff modes rule the phonons' mean energy, so the Huang–Rhys factor is a lower bound. This isn't the light of a transition within Co's own d or f shells, which wasn't calculated. The electron is taken from its band's edge, though by this method it first traps itself in this crystal, by 0.54 eV, which would lower the zero-phonon line by as much. In our tests in GaN, this method's emission peaks were 0.15 to 0.9 eV too low.", "Where Co has a partly filled d or f shell, its levels are less sure, since r²SCAN misplaces such a shell. At a charge of +2 a state with four unpaired electrons lay lowest in PBEsol, but had some of its charge in a band. So the one that was kept, with no unpaired electrons, may be an excited state, and that charge more stable than it seems.", "These numbers aren't settled, and are only for information. With the Fermi level at the valence-band top, the formation energy came out at 1.52 eV at a charge of +2 and 17.26 eV at −4.", "O₂ is taken as no richer than at 1000 K and 1 bar, and all else is at 0 K. With the Fermi level less than 1.67 eV below the conduction-band bottom its energy is below zero, so it would form until it had pushed the Fermi level back.", "Another form of this crystal is 5 meV per atom lower, so this one may be unstable to a distortion that this supercell can't hold."]}, "run_times": {"this_property": ["Our DFT code, r²SCAN single point (12 atoms, 72 k-points): 8 s on 4 vCPUs (Intel Xeon).", "Our DFT code, HSE06 single point with band energies (12 atoms, 40 k-points, bands at 3 k-points): 52 s on 16 vCPUs (AMD EPYC).", "Our DFT code, r²SCAN single point with band energies (12 atoms, 160 k-points, bands at 4 k-points): 13 s on 4 vCPUs (Intel Xeon).", "Our DFT code, r²SCAN DFPT Γ-point phonons, permittivity and Born charges with their ground state (12 atoms, 72 k-points, further k-points of its own for the field's response): 25 s on 16 vCPUs (AMD EPYC).", "pydefect, finite-size charge corrections, 45 runs: 2 to 5 s each on 4 vCPUs, summing to 1.9 min.", "Our DFT code, r²SCAN single point, 8 runs (96 atoms, 1 k-point): from 49 s to 2.9 min (spin-polarised) on 4 vCPUs (Intel Xeon), summing to 14 min.", "Its runs, timed or not, include those on the perfect crystal, and any on an element, but not those behind its hull of competing phases."]}}